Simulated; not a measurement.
{"formula": "Rb3SmSc2Te6", "space_group": "C2/m", "property": "refractive index and optical absorption", "method": {"name": "r²SCAN+rVV10 by independent particles, moved to HSE06's gap, without excitons, local fields, phonons or spin–orbit coupling", "program": "our DFT code", "known_error": "We have no test with 4f electrons held in the core, and in our tests on 54 other crystals with direct gaps over 1.2 eV, it missed the refractive index measured below the gap by 3% on average."}, "notes": ["If p, d or f levels of Te form a band edge, spin–orbit coupling mixes them, which can shrink the spread between polarisations. The 4f electrons of Sm are held in the core, so every transition from or to them is missing, and the real crystal can absorb light below these onsets.", "Spin–orbit coupling, which is left out, may lower the onsets.", "The onsets share the error of HSE06's gap. In our tests on six semiconductors with 4f electrons in the core, HSE06's gap was narrower than the measured one, mostly an edge of absorption, by 0.35 eV on average and by up to 0.6.", "The remaining notes are on the crystal's structure and ground state.", "Sm is calculated as trivalent, with its 4f electrons held in the core, so their moment and levels are left out. Its PAW file is pslibrary's, regenerated with an added f projector that was set by agreement with VASP.", "Sm's empty 4f level may really lie below the conduction band, and narrow the gap.", "The ground state leaves out spin–orbit coupling, which may narrow its gap.", "The gap in r²SCAN+rVV10 is typically 20 to 30% too narrow, by our tests."], "structure": {"cell": {"a": 7.603, "b": 13.167, "c": 8.786, "beta": 106.8}, "sites": [["Rb", "2a", 0, 0, 0], ["Rb", "4g", 0, 0.3389, 0], ["Sm", "2d", 0, 0.5, 0.5], ["Sc", "4h", 0, 0.1674, 0.5], ["Te", "4i", 0.2157, 0, 0.6943], ["Te", "8j", 0.2402, 0.3255, 0.6967]], "relaxed_in": "r²SCAN+rVV10", "starting_structure": "a calculated one from the Alexandria database"}, "values": {"refractive_index_at_long_wavelengths": 2.55, "electronic_permittivity": 6.51, "refractive_index_at_589_nm": 2.94, "refractive_index_at_589_nm_by_polarisation": {"perpendicular to the ab plane": 2.65, "along b": 3.08, "along a": 3.08}, "birefringence_at_long_wavelengths": 0.204, "birefringence_at_589_nm": 0.432, "abbe_number": null, "onset_of_direct_absorption_at_1_per_μm_eV": 2.43, "onset_above_band_gap_eV": 0.73, "onset_of_direct_absorption_at_10_per_μm_eV": 2.55, "direct_absorption_at_589_nm_per_μm": 0, "efficiency_of_an_ideal_solar_cell_0.5_μm_thick_by_direct_absorption_percent": 8.8}, "ground_state": {"method": "r²SCAN+rVV10", "program": "our DFT code", "energy_above_hull_meV_per_atom": 9, "magnetic_order_without_4f_moments": "none"}, "notes_on_the_results": {"notes": ["Every transition is moved up by 0.61 eV, which makes the least direct gap 2.43 eV, as in HSE06. The band gap in HSE06 is 1.70 eV, and without phonons nothing is absorbed between the two.", "The transition across r²SCAN+rVV10's least direct gap, at Γ, is allowed: its Kane energy 2|p|²/m is 1.85 eV, as a mean over polarisations. Several states lie at each end, and the Kane energy is summed over those at one end.", "Some polarisation reaches 1 per μm at 2.43 eV, and at 2.72 eV all of them do, a spread of 0.29 eV. The first polarisation lies along a and the last perpendicular to the ab plane, 88° apart.", "Up to 9 eV, the mean ε₂, smoothed by 0.1 eV, has peaks of 9.0 at 3.1 eV, 8.5 at 4.5 eV, 6.4 at 5.7 eV and 6.8 at 6.6 eV.", "The mean index rises by 0.7060 from 656 to 486 nm, for an Abbe number of 2.8, which doesn't count, since the crystal absorbs at or near those wavelengths.", "Sunlight (AM1.5G) offers 22.6 mA/cm² above the band gap of 1.70 eV, of which a film 500 nm thick on a mirror, with no reflection at its front, absorbs 7.0 by direct transitions. With only the radiative loss of a perfect absorber with that gap, a film's efficiency would be 8.8%. With so indirect a gap a real film also absorbs with a phonon's help, as silicon does, and could be far more efficient."]}, "run_times": {"this_property": ["Our DFT code, HSE06 single point with band energies (12 atoms, 36 k-points, bands at 4 k-points): 2.2 min on 32 vCPUs (Intel Xeon).", "Our DFT code, r²SCAN+rVV10 single point with independent-particle optics (12 atoms, 45 k-points, 165 bands, k·p interpolation between the k-points): 1.9 min on 4 vCPUs (Intel Xeon).", "Our DFT code, r²SCAN+rVV10 single point with independent-particle optics (12 atoms, 45 k-points, 1 k-point for the optics, 40 empty bands): 49 s on 4 vCPUs (Intel Xeon).", "Together these used 80 vCPU-minutes."]}}